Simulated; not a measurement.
{"formula": "Fe", "space_group": "Im-3m", "property": "the elastic constants, and the bulk, shear and Young's moduli", "method": {"name": "small strains, starting from the crystal as relaxed in revPBE+D3", "program": "our DFT code", "run_in": "revPBE+D3", "as_run": ["Our DFT code strained the relaxed crystal, in revPBE+D3."], "in_general": "The cell is strained slightly along each independent direction, its atoms are relaxed, and the elastic constants are read from the stresses, in the ground state's own method and magnetic order. The moduli are Hill's means for a dense polycrystal at 0 K. They say how a perfect crystal gives at first, and nothing of when it yields or breaks. Our DFT code, VASP or ABINIT gives the forces and stresses, and our own scripts fit the constants to them. Outside our DFT code they also relax the atoms, and they correct VASP's stress for its cutoff."}, "notes": ["Our DFT code strained the relaxed crystal, in revPBE+D3."], "values": {"bulk_modulus_in_GPa": 212, "shear_modulus_in_GPa": 101, "Young's_modulus_in_GPa": 262}, "structure": {"cell": {"a": 2.804}, "sites": [["Fe", "2a", 0, 0, 0]], "relaxed_in": "revPBE+D3", "starting_structure": "a measured one from the Crystallography Open Database"}, "notes_on_the_results": {"notes": ["Elastic constants in GPa (atoms relaxed under strains of about 2%): C₁₁ = 309, C₁₂ = 163, C₄₄ = 125.", "A polycrystal, by Hill's mean: bulk modulus 212 GPa, shear modulus 101 GPa, Young's modulus 262 GPa, Poisson's ratio 0.29."]}, "run_times": {"this_calculation": ["Our DFT code, revPBE+D3 relaxation in a fixed cell for the elastic constants, 2 runs (1 atom, 33×33×33 k-mesh, spin-polarised, 1 step): 10 s each on 16 vCPUs (AMD EPYC).", "Our DFT code, revPBE+D3 relaxation in a fixed cell for the elastic constants (1 atom, 33×33×33 k-mesh, spin-polarised, 1 step): 16 s on 4 vCPUs (Intel Xeon).", "Together these used 6.4 vCPU-minutes."]}}